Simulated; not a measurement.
{"formula": "Fr2NaCrH6", "space_group": "P-3m1", "property": "refractive index and optical absorption", "method": {"name": "r²SCAN by independent particles, moved to HSE06's gap, without excitons, local fields, phonons or spin–orbit coupling", "program": "dft", "known_error": "We have no test on magnets, and in our tests on 54 other crystals with direct gaps over 1.2 eV, it missed the refractive index measured below the gap by 3% on average."}, "notes": ["In a magnet one shift for all transitions is crude, and those within an ion's own shell, which colour many such crystals, are missing.", "HSE06 can open a false gap in a magnetic chalcogenide, pnictide or intermetallic compound of V, Cr, Fe, Co or Ni that is really a metal, or make a real gap far too wide: in one of our tests three times the measured one.", "The onsets share the error of HSE06's gap. In our tests on 44 magnetic insulators of 3d metals, HSE06 missed the measured gap, mostly an edge of absorption, by 0.7 eV on average, and was usually too wide.", "The remaining notes are on the crystal's structure and ground state.", "Nearly all the compounds of Fr from which the hull is built are copies of like elements' compounds, so a missing competing phase is likelier than usual.", "r²SCAN can choose the wrong magnetic order, or give one to a crystal that really has none."], "caution": "Some of these results are doubtful; see the notes after them.", "values": {"refractive_index_at_long_wavelengths": 1.69, "electronic_permittivity": 2.86, "refractive_index_at_589_nm": 1.72, "refractive_index_at_589_nm_by_polarisation": {"across c": 1.73, "along c": 1.72}, "birefringence_at_long_wavelengths": 0.011, "birefringence_at_589_nm": 0.012, "abbe_number": 29, "onset_of_direct_absorption_at_1_per_μm_eV": 5.03, "onset_above_band_gap_eV": 0.31, "onset_of_direct_absorption_at_10_per_μm_eV": 5.73, "direct_absorption_at_589_nm_per_μm": 0, "efficiency_of_an_ideal_solar_cell_0.5_μm_thick_by_direct_absorption_percent": 0.0}, "structure": {"cell": {"a": 6.457, "c": 5.608}, "sites": [["Fr", "2d", "1/3", "2/3", 0.2814], ["Na", "1a", 0, 0, 0], ["Cr", "1b", 0, 0, 0.5], ["H", "6i", 0.1273, 0.8727, 0.6839]], "relaxed_in": "r²SCAN", "starting_structure": "a guess, made by putting other elements into another crystal's structure, with its cell estimated from like compounds, by learned potentials and a fit to DFT's volumes"}, "ground_state": {"method": "r²SCAN", "program": "dft", "energy_above_hull_meV_per_atom": 0, "magnetic_order": "antiferromagnetic"}, "notes_on_the_results": {"notes": ["Every transition is moved up by 1.47 eV, which makes the least direct gap 4.72 eV, as in HSE06. That is also its band gap.", "The transition across r²SCAN's least direct gap is forbidden or nearly so: its Kane energy 2|p|²/m is under 0.01 eV. The first transition at that point whose mean Kane energy is 1 eV or more lies 1.43 eV higher.", "Direct absorption that is under 1 per μm, but can still matter in a thick piece, begins at the least direct gap of 4.72 eV.", "Some polarisation reaches 1 per μm at 4.97 eV, and at 5.18 eV all of them do, a spread of 0.21 eV. By axis, it is first reached at 5.01 eV across c and 5.18 eV along c. In between, the strongest absorption falls back to 1.6 per μm, at 5.18 eV.", "Up to 12 eV, the mean ε₂, smoothed by 0.1 eV, has peaks of 5.1 at 6.3 eV and 2.3 at 9.3 eV.", "The order of its spins splits polarisations that the given structure makes alike, so the spread of the onsets is unsure, and the birefringence may owe something to that order.", "The remaining notes are on the crystal's structure and ground state.", "Without a U, the gap in r²SCAN of a compound with moments on an open d shell can be several times too narrow."]}, "run_times": {"this_property": ["HSE06 single point with band energies (20 atoms, 18 k-points, bands at 6 k-points, spin-polarised): 68 s on 32 vCPUs (Intel Xeon).", "r²SCAN single point with independent-particle optics, 2 runs (20 atoms, 144 k-points, spin-polarised): 96 s (1 k-point for the optics, 47 empty bands) and 8.1 min (88 empty bands, k·p interpolation between the k-points) on 16 vCPUs.", "Together these used 3.2 vCPU-hours."]}}